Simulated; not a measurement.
{"formula": "Cs2Rb2CdP2", "space_group": "R-3m", "property": "spin–orbit splittings at the band edges", "method": {"name": "r²SCAN with spin–orbit coupling", "program": "dft", "known_error": "In our tests on 11 semiconductors with no atom heavier than tellurium, r²SCAN's split-off energies were typically 5% under the measured ones (in Carrier and Wei, arXiv:cond-mat/0403409), while its gaps are usually too narrow, and its spin splittings have had only one test against measurement (Sakano et al., arXiv:1205.3005)."}, "notes": ["The bands, and so the gap, were made self-consistent with spin–orbit coupling, with no atom moved.", "The crystal has an inversion, which with time reversal keeps every level twofold, so no band's spins are split.", "Coordinates of k are in the reciprocal axes of the conventional cell."], "caution": "The crystal's structure or ground state is in some doubt; see the notes after the results.", "structure": {"cell": {"a": 6.104, "c": 27.223}, "sites": [["Cs", "6c", 0, 0, 0.3865], ["Rb", "6c", 0, 0, 0.2094], ["Cd", "3a", 0, 0, 0], ["P", "6c", 0, 0, 0.0879]], "relaxed_in": "r²SCAN+rVV10", "starting_structure": "a calculated one from the Open Quantum Materials Database"}, "values": {"r²SCAN_gap_without_the_coupling_eV": 1.08, "r²SCAN_gap_with_the_coupling_eV": 1.08, "valence_top_at": "zone-boundary point k = (0.5, 0, 0.5)", "conduction_bottom_at": "Γ", "valence_spin_splitting_meV": 0, "valence_spin_splitting_coefficient_α_eV_Å": 0, "conduction_spin_splitting_meV": 0, "conduction_spin_splitting_coefficient_α_eV_Å": 0}, "ground_state": {"method": "r²SCAN+rVV10", "program": "dft", "energy_above_hull_meV_per_atom": 10, "magnetic_order": "none"}, "notes_on_the_results": {"notes": ["Without the coupling, neither edge is a threefold level that lies clear of the other bands, so no split-off energy is given.", "The remaining notes are on the crystal's structure and ground state.", "At its size, the gap in r²SCAN+rVV10 is typically 20 to 40% too narrow, by our tests, and can be under half the real one."]}, "run_times": {"this_property": ["r²SCAN single point, 2 runs (7 atoms): 10 s (32 k-points) and 15 s (196 k-points) on 4 vCPUs (Intel Xeon).", "r²SCAN single point with band energies, 2 runs (7 atoms, 32 k-points): 10 s (bands at 19 k-points) and 16 s (bands at 40 k-points) on 4 vCPUs (Intel Xeon).", "r²SCAN+SOC single point with band energies (7 atoms, 32 k-points, with a search for the band edges over many further k-points): 10 s on 16 vCPUs (Intel Xeon).", "Together these used 6.1 vCPU-minutes."]}}